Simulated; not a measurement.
{"formula": "Hf2GaAl5", "space_group": "Pbam", "property": "plasma frequency and Fermi velocity", "method": {"name": "r²SCAN", "program": "The DFT code and BoltzTraP2 26.3.1", "known_error": "In our tests on 28 metals, its plasma frequencies missed the measured ones by 13% in the median and were mostly too high, most of all in the magnets Fe and FeSn, at 1.7 and 2.6 times the measured."}, "notes": ["BoltzTraP2 interpolated the bands from 6463 irreducible k-points. The sums over the Fermi surface are at 300 K, without spin–orbit coupling. The plasma frequency is Drude's, unscreened. All electrons are taken to have one mean free path λ, which isn't calculated. Correlations that make electrons heavier are left out."], "values": {"plasma_frequency_eV": 6.69, "rms_fermi_velocity_1e5_m_per_s": 8.6, "resistivity_times_mean_free_path_1e-16_ohm_m2": 10.0, "lowest_plasma_frequency_eV": 6.48, "highest_plasma_frequency_eV": 6.79, "resistivity_times_mean_free_path_along_best_axis_1e-16_ohm_m2": 9.74, "resistivity_times_mean_free_path_along_worst_axis_1e-16_ohm_m2": 10.4}, "structure": {"cell": {"a": 5.738, "b": 11.486, "c": 4.054}, "sites": [["Hf", "4g", 0.2466, 0.1239, 0], ["Ga", "2b", 0, 0, 0.5], ["Al", "2d", 0, 0.5, 0.5], ["Al", "4g", 0.2461, 0.3733, 0], ["Al", "4h", 0.0016, 0.7492, 0.5]], "relaxed_in": "r²SCAN", "starting_structure": "a calculated one from the Alexandria database"}, "ground_state": {"method": "r²SCAN", "program": "dft", "energy_above_hull_meV_per_atom": 45, "magnetic_order": "none"}, "notes_on_the_results": {"notes": ["The plasma frequency is 6.79 eV along a, 6.78 along b and 6.48 along c, with a root mean square of 6.69. On their own k-mesh, these sums have 0.39 states per eV and atom at the Fermi level.", "The resistivity times λ is 9.74 × 10⁻¹⁶ Ω m² along b, 9.99 along a and 10.4 along c, with a harmonic mean of 10.0."]}, "run_times": {"this_property": ["r²SCAN single point with band energies, 16 runs (16 atoms, 180 k-points): from 12 s (bands at 64 k-points) to 60 s (bands at 1,293 k-points) on 16 vCPUs, summing to 8.5 min.", "BoltzTraP2, band interpolation and Boltzmann transport, 5 runs (16 atoms): from 8 s (8 bands, 64 irreducible k-points) to 61 s (10 bands, 2,376 irreducible k-points) on 4 vCPUs (AMD EPYC), summing to 2.0 min.", "BoltzTraP2, band interpolation and Boltzmann transport (16 atoms, 10 bands, 6,463 irreducible k-points): 3.1 min on 32 vCPUs (AMD EPYC).", "Together these used 4.1 vCPU-hours."]}}